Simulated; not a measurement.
{"formula": "C16H20N2OS", "space_group": "P-1", "property": "Bader charges", "method": {"name": "r²SCAN+rVV10, with Bader's analysis of the density", "program": "our DFT code", "known_error": "In our tests on over 100 crystals, our DFT code's and VASP's mean charges of an element differed by 0.01 e in the median, and by about 0.3 e at most, in perchlorates, where our DFT code's match a calculation with all the electrons."}, "notes": ["Sites are numbered by element in the order of the structure's list, and are given only where an element's atoms differ by 0.05 e or more.", "A Bader charge is not an oxidation state: in a salt it's usually smaller, and in an alloy it also counts how the atoms share the space.", "Our own script averages the atoms' charges, and gives any maximum of the density on a bond between two like atoms of a non-metal or metalloid to those atoms.", "The remaining notes are on the crystal's structure and ground state.", "In a crystal of molecules, the gap in r²SCAN+rVV10 was typically 35 to 45% narrower than by G₀W₀ in our tests."], "caution": "The crystal's structure or ground state is in some doubt; see the notes after the results.", "structure": {"cell": {"a": 6.808, "b": 8.374, "c": 14.2, "alpha": 92.33, "beta": 90.45, "gamma": 114.7}, "sites": [["C", "2i", -0.0071, 0.1137, 0.3706], ["C", "2i", 0.0317, 0.1568, 0.1062], ["C", "2i", 0.0645, 0.8989, 0.7244], ["C", "2i", 0.0953, 0.1653, 0.2087], ["C", "2i", 0.0873, 0.7312, 0.9121], ["C", "2i", 0.099, 0.7192, 0.4053], ["C", "2i", 0.1117, 0.4728, 0.8773], ["C", "2i", 0.2054, 0.6594, 0.3259], ["C", "2i", 0.2202, 0.7603, 0.2371], ["C", "2i", 0.2092, 0.1889, 0.3997], ["C", "2i", 0.2643, 0.789, 0.9725], ["C", "2i", 0.3115, 0.2385, 0.2388], ["C", "2i", 0.3719, 0.2504, 0.3338], ["C", "2i", 0.3725, 0.6791, 0.9879], ["C", "2i", 0.3945, 0.6735, 0.6352], ["C", "2i", 0.4338, 0.6872, 0.3559], ["H", "2i", 0.0584, 0.2874, 0.617], ["H", "2i", 0.0707, 0.9789, 0.9178], ["H", "2i", 0.1313, 0.9359, 0.5774], ["H", "2i", 0.0759, 0.6388, 0.4664], ["H", "2i", 0.1115, 0.5192, 0.308], ["H", "2i", 0.1763, 0.202, 0.0632], ["H", "2i", 0.2008, 0.8561, 0.4276], ["H", "2i", 0.2336, 0.9585, 0.7471], ["H", "2i", 0.2522, 0.1985, 0.4742], ["H", "2i", 0.3113, 0.727, 0.1829], ["H", "2i", 0.2991, 0.9025, 0.2535], ["H", "2i", 0.3228, 0.9167, 1.0092], ["H", "2i", 0.3613, 0.4339, 0.9438], ["H", "2i", 0.2874, 0.6325, 0.6948], ["H", "2i", 0.3545, 0.5591, 0.5866], ["H", "2i", 0.4367, 0.2881, 0.187], ["H", "2i", 0.3567, 0.7692, 0.5978], ["H", "2i", 0.4288, 0.6118, 0.4175], ["H", "2i", 0.5139, 0.6461, 0.2997], ["H", "2i", 0.4672, 0.1735, 0.6252], ["O", "2i", 0.4671, 0.2851, 0.9583], ["N", "2i", 0.0075, 0.571, 0.8653], ["N", "2i", 0.2882, 0.5204, 0.9355], ["S", "2i", 0.0362, 0.2694, 0.8169]], "relaxed_in": "r²SCAN+rVV10", "starting_structure": "a measured one from the Crystallography Open Database"}, "values": {"mean_charges_e": {"C": 0.16, "H": 0.06, "O": -1.26, "N": -1.32, "S": 0.15}, "charges_of_unlike_sites_e": {"C1": -0.04, "C2": 0.01, "C3": -0.04, "C4": 0.0, "C5": 0.5, "C6": -0.02, "C7": 1.04, "C8": 0.08, "C9": -0.1, "C10": -0.05, "C11": -0.03, "C12": -0.04, "C13": -0.01, "C14": 1.36, "C15": -0.01, "C16": -0.02, "H1": 0.01, "H2": 0.06, "H3": 0.03, "H4": 0.0, "H5": 0.04, "H6": 0.06, "H7": -0.01, "H8": 0.04, "H9": 0.03, "H10": 0.09, "H11": 0.05, "H12": 0.08, "H13": 0.54, "H14": 0.03, "H15": 0.02, "H16": 0.03, "H17": 0.02, "H18": 0.0, "H19": 0.02, "H20": -0.02, "N1": -1.29, "N2": -1.35}, "mean_basin_volumes_Å3": {"C": 9.5, "H": 6.7, "O": 18.4, "N": 14.2, "S": 25.3}}, "ground_state": {"method": "r²SCAN+rVV10", "program": "our DFT code", "energy_above_hull_meV_per_atom": 131, "magnetic_order": "none"}, "notes_on_the_results": {"notes": ["The basins leave out 2% of the cell, where the density is under 0.001 electrons per bohr³.", "The remaining notes are on the crystal's structure and ground state.", "Its volume ends 8% smaller and its cell's a ends 6% shorter than in the measured structure from which it began. The calculation leaves out thermal and zero-point expansion."]}, "run_times": {"this_property": ["Our DFT code, r²SCAN+rVV10 single point with Bader charges (80 atoms, 72 k-points): 44 s on 16 vCPUs (AMD EPYC)."]}}